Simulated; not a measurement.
{"formula": "K2Li2UTe4", "space_group": "C2/m", "property": "refractive index and optical absorption", "method": {"name": "r²SCAN+rVV10 by independent particles, moved to HSE06's gap, without excitons, local fields, phonons or spin–orbit coupling", "program": "dft", "known_error": "We have no test on magnets, and in our tests on 54 other crystals with direct gaps over 1.2 eV, it missed the refractive index measured below the gap by 3% on average."}, "notes": ["Spin–orbit coupling, which is left out, splits a partly filled f shell, and may change the gap and this spectrum markedly.", "The onsets share the error of HSE06's gap. We have no test on such magnets, and in our tests on four magnetic dioxides of actinides HSE06 missed the measured gap by 0.3 eV on average.", "The remaining notes are on the crystal's structure and ground state.", "A partly filled 5f shell has several states in r²SCAN, and a calculation can end in one that is up to 0.1 eV per atom above the lowest, with another gap and another ranking of the magnetic orders.", "The ground state's moments on uranium are the spins alone, without the orbital moments that spin–orbit coupling brings. The real moments on uranium, and their order, may be quite different, or they may vanish.", "With moments on an open 5f shell, the gap in r²SCAN+rVV10 was typically one to two thirds of HSE06's in our tests, both without spin–orbit coupling, which may narrow them.", "With spin–orbit coupling a gap in r²SCAN+rVV10 is usually too narrow, so it needn't be nearer the real one than the gap without.", "r²SCAN+rVV10 can choose the wrong magnetic order, or give one to a crystal that really has none."], "caution": "Some of these results are doubtful; see the notes after them.", "structure": {"cell": {"a": 16.342, "b": 4.535, "c": 8.254, "beta": 110.64}, "sites": [["K", "4i", 0.1361, 0, 0.5641], ["Li", "4i", 0.3172, 0, 0.0093], ["U", "2a", 0, 0, 0], ["Te", "4i", 0.1986, 0, 0.1875], ["Te", "4i", 0.4855, 0, 0.2436]], "relaxed_in": "r²SCAN+rVV10", "starting_structure": "a calculated one from the Alexandria database"}, "values": {"refractive_index_at_long_wavelengths": 2.35, "electronic_permittivity": 5.54, "refractive_index_at_589_nm": 2.66, "refractive_index_at_589_nm_by_polarisation": {"nearly perpendicular to the ab plane": 2.54, "at 28° from a": 2.69, "at 28° from b": 2.76}, "birefringence_at_long_wavelengths": 0.103, "birefringence_at_589_nm": 0.215, "abbe_number": null, "onset_of_direct_absorption_at_1_per_μm_eV": 2.09, "onset_above_band_gap_eV": 0.19, "onset_of_direct_absorption_at_10_per_μm_eV": 2.73, "direct_absorption_at_589_nm_per_μm": 1.2, "efficiency_of_an_ideal_solar_cell_0.5_μm_thick_by_direct_absorption_percent": 16.6}, "ground_state": {"method": "r²SCAN+rVV10", "program": "dft", "energy_above_hull_meV_per_atom": 0, "magnetic_order": "antiferromagnetic"}, "notes_on_the_results": {"notes": ["Every transition is moved up by 1.19 eV, which makes the least direct gap 2.01 eV, as in HSE06. The band gap in HSE06 is 1.90 eV, and without phonons nothing is absorbed between the two.", "The transition across r²SCAN+rVV10's least direct gap is forbidden or nearly so: its Kane energy 2|p|²/m is under 0.01 eV. The first transition at that point whose mean Kane energy is 1 eV or more lies 2.20 eV higher.", "Some polarisation reaches 1 per μm at 2.05 eV, and at 2.16 eV all of them do, a spread of 0.11 eV. The first polarisation lies at 22° from b and the last at 51° from c, 82° apart.", "Up to 9 eV, the mean ε₂, smoothed by 0.1 eV, has peaks of 0.57 at 2.2 eV, 3.5 at 3.2 eV, 5.9 at 5.1 eV and 8.1 at 7.0 eV.", "Light of 589 nm lies above the direct gap, so the index there is the real part of a complex one, which we haven't tested and which can change fast with the wavelength. The mean index rises by 0.2702 from 656 to 486 nm, for an Abbe number of 6.2, which doesn't count, since the crystal absorbs at or near those wavelengths.", "Sunlight (AM1.5G) offers 17.0 mA/cm² above the band gap of 1.90 eV, of which a film 500 nm thick on a mirror, with no reflection at its front, absorbs 11.3 by direct transitions. With only the radiative loss of a perfect absorber with that gap, a film's efficiency would be 16.6%. That is as uncertain as the absorption near the edge.", "The shift exceeds the gap that it corrects, so the strength of the absorption near the edge is uncertain. Where that absorption is strong, the index is uncertain too, even at long wavelengths. In a magnet one shift for all transitions is crude, and those within an ion's own shell, which colour many such crystals, are missing. Its magnetic order, with its orbitals, has less symmetry than the given structure, and so adds to any difference between polarisations. Domains, or warmth, would average that part out. With uranium, spin–orbit coupling could lower the edge by anything from almost nothing to about 1.2 eV, and no value from this spectrum is corrected for that. If p, d or f levels of uranium and Te form a band edge, spin–orbit coupling mixes them, which can brighten a weak or forbidden transition, though not one that parity forbids, and can shrink the spread between polarisations. r²SCAN+rVV10 misplaces the f levels of uranium, so the transitions from or to them are unreliable."]}, "run_times": {"this_property": ["HSE06 single point with band energies, 2 runs (18 atoms, 18 k-points, bands at 8 k-points, spin-polarised): 12 to 32 min each on 32 vCPUs (AMD EPYC).", "PBEsol+U single point, 2 runs (18 atoms, 8 k-points, spin-polarised): 8 to 29 s each on 4 vCPUs (AMD EPYC).", "PBEsol+U single point (18 atoms, 8 k-points, spin-polarised): 94 s on 16 vCPUs (Intel Xeon).", "PBEsol+U search for the lowest filling of the orbitals (18 atoms, 8 k-points, spin-polarised, light settings): 2.8 min on 4 vCPUs (AMD EPYC).", "r²SCAN+rVV10 single point with independent-particle optics, with its SCF unconverged, 4 runs (18 atoms, 192 k-points, spin-polarised): from 15 min (1 k-point for the optics, 54 empty bands) to 34 min (123 empty bands) on 16 vCPUs, summing to 93 min.", "r²SCAN+rVV10 single point with independent-particle optics, 2 runs (18 atoms, 192 k-points, spin-polarised): 14 min (1 k-point for the optics, 54 empty bands) and 43 min (123 empty bands, k·p interpolation between the k-points) on 32 vCPUs (AMD EPYC).", "Together these used 79 vCPU-hours."]}}